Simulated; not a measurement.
{"formula": "Zr2Ti", "space_group": "Pnma", "property": "electric field gradients and quadrupole couplings", "method": {"name": "r²SCAN", "program": "dft", "known_error": "In our tests on 74 crystals, 83 quadrupole couplings of various elements lay typically 10% from the measured ones, and within 25% four times in five, though small ones can be far off."}, "notes": ["The gradients are for atoms at rest. Vzz is the tensor's principal value of largest size. A coupling is the size of eQVzz/h, for the isotope's tabulated quadrupole moment Q (Stone, IAEA, INDC(NDS)-0833, 2021). A site's number counts its element's sites in the structure's order."], "caution": "Some of these results are doubtful; see the notes after them.", "values": {"sites": {"Zr1": {"Vzz_1e21_V_per_m2": 3.19, "asymmetry": 0.37, "isotope": "91Zr", "quadrupole_coupling_size_MHz": 13.6, "highest_NQR_line_MHz": 3.97}, "Zr2": {"Vzz_1e21_V_per_m2": -3.7, "asymmetry": 0.66, "isotope": "91Zr", "quadrupole_coupling_size_MHz": 15.8, "highest_NQR_line_MHz": 4.41}, "Ti": {"Vzz_1e21_V_per_m2": 1.48, "asymmetry": 0.71, "Vzz_axis": "along b (towards a neighbouring Ti)", "isotope": "49Ti", "quadrupole_coupling_size_MHz": 8.86, "highest_NQR_line_MHz": 1.8}}}, "structure": {"cell": {"a": 8.51, "b": 3.105, "c": 9.759}, "sites": [["Zr", "4c", 0.0639, 0.25, 0.1355], ["Zr", "4c", 0.1061, 0.25, 0.6098], ["Ti", "4c", 0.2519, 0.25, 0.8747]], "relaxed_in": "r²SCAN", "starting_structure": "a calculated one from the Open Quantum Materials Database"}, "ground_state": {"method": "r²SCAN", "program": "dft", "energy_above_hull_meV_per_atom": 57, "magnetic_order": "none"}, "notes_on_the_results": {"notes": ["At Zr1 and Zr2, a coarser mesh of k-points may change the gradient by up to a quarter, or by 0.04 × 10²¹ V/m² where it is small.", "The remaining notes are on the crystal's structure and ground state.", "Another structure of this formula, one from OQMD in space group Cmcm, lies 14 meV per atom below the crystal."]}, "run_times": {"this_property": ["r²SCAN single point with electric field gradients, 2 runs (12 atoms): 8 s (360 k-points) and 20 s (750 k-points) on 16 vCPUs."]}}